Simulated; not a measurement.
{"formula": "Ba6Er2Ga4O15", "space_group": "P2/c", "property": "Bader charges", "method": {"name": "r²SCAN, with Bader's analysis of the density", "program": "our DFT code", "known_error": "In our tests on ten compounds of lanthanides with 4f in the core, our DFT code's charge on the lanthanide was 0.03 to 0.08 e higher than VASP's, and no other element's differed by more."}, "notes": ["A Bader charge is not an oxidation state: in a salt it's usually smaller, and in an alloy it also counts how the atoms share the space.", "Our own script averages the atoms' charges, and gives any maximum of the density on a bond between two like atoms of a non-metal or metalloid to those atoms.", "The remaining notes are on the crystal's structure and ground state.", "Er is calculated as trivalent, with its 4f electrons held in the core, so their moment and levels are left out. Its PAW file is pslibrary's, regenerated with an added f projector that was set by agreement with VASP.", "The gap in r²SCAN is usually too narrow, but the 4f levels that are left out, above all Pr's and Tb's, can really lie inside a wide gap, and make the real one narrower still."], "values": {"mean_charges_e": {"Ba": 1.57, "Er": 2.18, "Ga": 1.85, "O": -1.41}, "mean_basin_volumes_Å3": {"Ba": 23.7, "Er": 12.4, "Ga": 9.1, "O": 15.4}}, "structure": {"cell": {"a": 7.919, "b": 5.956, "c": 18.426, "beta": 91.33}, "sites": [["Ba", "2e", 0, 0.2226, 0.25], ["Ba", "2f", 0.5, 0.1747, 0.25], ["Ba", "4g", 0.0258, 0.25, 0.5898], ["Ba", "4g", 0.4997, 0.254, 0.9212], ["Er", "4g", 0.2468, 0.2485, 0.4104], ["Ga", "4g", 0.23, 0.2716, 0.767], ["Ga", "4g", 0.2452, 0.2459, 0.0579], ["O", "2e", 0, 0.6951, 0.25], ["O", "4g", 0.046, 0.2661, 0.1083], ["O", "4g", 0.2323, 0.0125, 0.5014], ["O", "4g", 0.2329, 0.4856, 0.992], ["O", "4g", 0.2467, 0.045, 0.8365], ["O", "4g", 0.2781, 0.461, 0.3117], ["O", "4g", 0.3118, 0.1659, 0.683], ["O", "4g", 0.4687, 0.2538, 0.0899]], "relaxed_in": "r²SCAN", "starting_structure": "a calculated one from the Materials Project"}, "ground_state": {"method": "r²SCAN", "program": "our DFT code", "energy_above_hull_meV_per_atom": 0, "magnetic_order_without_4f_moments": "none"}, "run_times": {"this_property": ["Our DFT code, r²SCAN single point with Bader charges (54 atoms, 48 k-points): 62 s on 16 vCPUs (AMD EPYC)."]}}